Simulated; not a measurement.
{"what": "the Ga 2p and N 1s XPS lines at a defect", "defect": "a vacancy of N", "passivant": "H", "place": "1.6 Å into the GaN from interface 1, the Ga face, (0001), of GaN under Al₀.₂₅Ga₀.₇₅N", "stack": "Al₀.₂₅Ga₀.₇₅N on GaN(0001)", "series": ["XPS lines: the passivants of one N vacancy (at N133, a vacancy of N) in a stack of Al₀.₂₅Ga₀.₇₅N on GaN(0001), by the passivant"], "model": "The clean cell has 320 atoms and is 12.7 × 11.0 Å in the plane. It repeats 13 Å of GaN and 13 Å of Al₀.₂₅Ga₀.₇₅N, with no vacuum. The cell is a coherent (0001) superlattice of 13 Å of GaN and 13 Å of Al₀.₂₅Ga₀.₇₅N, with GaN's r²SCAN lattice constant in the plane (a = 3.184 Å). The Al₀.₂₅Ga₀.₇₅N is stretched by 0.7%. An alloy is ordered, so that each site's four neighbours have their sublattice's mean composition, and its band edges differ somewhat from a random one's. The stack has no carriers to screen its interfaces' polarisation charges, so each layer has a field, and there is no electron gas. It was built from the ideal lattices, and r²SCAN relaxed its atoms and its period.", "method": "XPS binding energies by ΔSCF in VASP 6.6.1, with plane waves to 420 eV and PAW potentials, in the screened hybrid HSE06, the meta-GGA r²SCAN and the GGA PBEsol, each self-consistent. A binding energy is the total energy with one core electron taken from one atom, less the ground state's, with the atoms held. The valence electrons relax about the hole. The hole is spherical and has no spin, and the other core electrons are frozen, so there are no multiplets, spin–orbit splittings, satellites or widths. The structures were relaxed beforehand in our DFT code's HSE06. The runs have the one k-point (¼, ¼, ¼). The electron leaves the cell, and the hole's periodic images are removed by this study's own solution of Komsa and Pasquarello's model, with the layers' calculated optical permittivities. That leaves a lone hole at its nearest interface, with the thick layer on each side going on for ever, and with any layer of under 8.5 Å between them as it is. No layer has free carriers. The defect has the lowest form that a search found near its site, from starts that were built by rule or proposed by learned potentials. It's named as it was built, and its bonds show what it became. Only a few of the added and near atoms have a hole. Most near ones were picked for a bond to an added atom or for the largest change of their potential in our DFT code, so they aren't typical. Each charge has the spin that a search for lower electronic states found in our DFT code, and keeps it with the hole. Of the charges that stayed at the defect, those given are up to three that HSE06 has lowest as the Fermi level crosses the gap of GaN, with the one at its top, and the neutral one of a bare O vacancy. None under −4 was tried, and those over +4 only for some impurities and added protons. The defect's own images are removed by that model too, with static permittivities, and its cell is lined up with the clean stack at the far atoms. The PAW files are Al_GW, Ga_d, H and N. VASP's warning from BRMIX comes once, as a charged cell's run starts from neutral atoms' densities, and is harmless there. Where mixing didn't settle, a run went on by direct minimisation, and any error from FEXCP is that first try's.", "known_errors": "Against measurements, this study's HSE06 values (r²SCAN's at metals) were off on average by 0.32 eV (28.4%) in 55 shifts of atoms at interfaces or defects (with the right sign in 50 of the 51 of 0.3 eV or more), 0.33 eV (12.1%) in 16 shifts between layers (with the right sign in 16 of the 16 of 0.3 eV or more) and 0.42 eV (42% of a typical shift of 1 eV) in 38 lines counted from another element's or from a metal's Fermi level. Our marks are 25% with nine right signs in ten for each of the first two groups, and 0.5 eV for the third. By those, the first misses. Without GeO₂'s values, whose miss led us to change Ge's PAW file, the first group was 0.29 eV (26.6%) off, and the first misses. 49 more measured values have no calculated one. A measured peak's assignment to a bonding is itself often inferred, and some were measured on another shell, as Ga's and Ge's 3d. Of the shifts in the first two groups, Ga's 6 were 0.39 eV (55%) off, too small. As a test of the frozen core, HSE06's shifts between gas molecules were set against all-electron ΔSCF in PySCF: Ga 2p was, on average over 2 shifts, 0.08 eV (5%) too large; N 1s was, on average over 5 shifts, 0.07 eV (2%) off. In r²SCAN, a cell of twice the area moved six shifts in three clean stacks by up to 0.04 eV (4% of a shift of 1 eV), and a 4 × 4 mesh of k-points by up to 0.01. A shift between two layers includes this model's interface dipole. Its error can only be judged from the band offsets, which have the functional's own error too. Over this study's defects the size checks average 0.02, 0.03 and 0.07 eV at charges 0, ±1 and ±2 (about 9, 3 and 6% of the initial-state changes), though far-reaching forms have none. At ±3 and ±4, where few have one, the correction for the defect's images averages 0.4 eV (25%). No higher charge has one, so those are the least sure. ", "notes": ["With the defect in charge +2, the passivant is beyond a covalent bond's length from every atom of the stack."], "conventions": "A shift is positive where the binding energy is higher, and counts from a layer's mean line in the clean stack: Ga 2p and N 1s from that of the GaN. A mean line is that of the layer's regular inner atoms, with their mean initial state and the mean screening of up to three of them. A shift's initial-state part is that of the core's Kohn–Sham level in the ground state, and its final-state part is the rest, which comes from how the hole is screened. Each binding energy is calculated as a difference from the same line in a gas, and put on an absolute scale by the measured N 1s at 405.56 eV in NH₃ (as given in Huang, J. Chem. Theory Comput., 20, 7990, 2024). A shift uses no measured value. The valence edge of GaN is its bulk's, at the layer's middle in the clean stack, in each functional's own bands, and a crystal's includes spin–orbit coupling. Its distance from this cell's last filled level is our DFT code's, with r²SCAN's for PBEsol. A measurement from the Fermi level is higher by that level's height over the edge. An IAO charge is an atom's charge in our DFT code's intrinsic atomic orbitals, in HSE06, without the hole. Atoms keep their numbers in the clean stack. A depth counts from the plane that divides two layers, which an interface's own atoms can lie on either side of. Interface 1 is the Ga face, (0001), of GaN under Al₀.₂₅Ga₀.₇₅N. Interface 2 is the N face, (000-1), of GaN against Al₀.₂₅Ga₀.₇₅N. Added atoms follow the last. A change is an atom's binding energy with the defect, less its own in the clean stack. Places in Å count from the defect's centre, with z across the layers.", "mean_lines_of_the_clean_stack": [{"line": "Ga 2p", "layer": "GaN", "inner_atoms": 48, "of_which_a_hole_counts_in_the_mean": 1, "shift_eV": "the zero", "Ga 2p binding energy from the valence edge of GaN, less that of gaseous GaCl₃ from the vacuum, eV": {"HSE06": -11.14, "r²SCAN": -10.56, "PBEsol": -10.24}, "standard_deviation_of_their_initial_state_shifts_in_PBEsol_eV": 0.02, "slope_of_the_layer's_initial_state_shifts_along_z_in_PBEsol_eV_per_nm": 0.08, "part of the line that is screening by the other layers, in the continuum model, eV": 0.0}, {"line": "N 1s", "layer": "GaN", "inner_atoms": 48, "of_which_a_hole_counts_in_the_mean": 1, "shift_eV": "the zero", "N 1s binding energy from the valence edge of GaN, eV": {"HSE06": 395.25, "r²SCAN": 395.71, "PBEsol": 396.17}, "standard_deviation_of_their_initial_state_shifts_in_PBEsol_eV": 0.02, "slope_of_the_layer's_initial_state_shifts_along_z_in_PBEsol_eV_per_nm": 0.08, "part of the line that is screening by the other layers, in the continuum model, eV": 0.0}, {"line": "Ga 2p", "layer": "Al₀.₂₅Ga₀.₇₅N", "inner_atoms": 36, "of_which_a_hole_counts_in_the_mean": 1, "shift_eV": {"HSE06": 0.1, "r²SCAN": 0.1, "PBEsol": 0.1}, "Ga 2p binding energy from the valence edge of GaN, less that of gaseous GaCl₃ from the vacuum, eV": {"HSE06": -11.04, "r²SCAN": -10.46, "PBEsol": -10.14}, "standard_deviation_of_their_initial_state_shifts_in_PBEsol_eV": 0.02, "slope_of_the_layer's_initial_state_shifts_along_z_in_PBEsol_eV_per_nm": -0.09, "part of the line that is screening by the other layers, in the continuum model, eV": 0.0}, {"line": "N 1s", "layer": "Al₀.₂₅Ga₀.₇₅N", "inner_atoms": 48, "of_which_a_hole_counts_in_the_mean": 1, "shift_eV": {"HSE06": -0.06, "r²SCAN": -0.05, "PBEsol": -0.06}, "N 1s binding energy from the valence edge of GaN, eV": {"HSE06": 395.19, "r²SCAN": 395.66, "PBEsol": 396.1}, "standard_deviation_of_their_initial_state_shifts_in_PBEsol_eV": 0.03, "slope_of_the_layer's_initial_state_shifts_along_z_in_PBEsol_eV_per_nm": -0.09, "part of the line that is screening by the other layers, in the continuum model, eV": 0.0}], "the_same_atoms_in_the_clean_stack": [{"atom": "Ga160", "place": "1.0 Å into the GaN from interface 1", "bonds_angstrom": {"N132": 1.945, "N133": 1.945, "N139": 1.946, "N176": 1.961}, "iao_charge": 0.85, "Ga 2p shift, eV": {"HSE06": 0.07, "r²SCAN": 0.06, "PBEsol": 0.06}, "parts_of_PBEsol's_shift_eV": {"initial_state": 0.05, "final_state": 0.01}}, {"atom": "Ga153", "place": "1.0 Å into the GaN from interface 1", "bonds_angstrom": {"N133": 1.945, "N129": 1.945, "N142": 1.946, "N169": 1.961}, "iao_charge": 0.85, "Ga 2p shift, eV": {"HSE06": 0.07, "r²SCAN": 0.06, "PBEsol": 0.06}, "parts_of_PBEsol's_shift_eV": {"initial_state": 0.05, "final_state": 0.01}}, {"atom": "N137", "place": "1.6 Å into the GaN from interface 1", "bonds_angstrom": {"Ga145": 1.945, "Ga149": 1.945, "Ga158": 1.946, "Ga121": 1.957}, "iao_charge": -0.85, "N 1s shift, eV": {"HSE06": 0.05, "r²SCAN": 0.05, "PBEsol": 0.05}, "parts_of_PBEsol's_shift_eV": {"initial_state": 0.04, "final_state": 0.01}}], "with_the_defect": [{"charge": "+2", "net_spin_moment_mu_B": 0, "Fermi levels at which our DFT code's HSE06 has it lowest of the charges that stayed at the defect, in eV over the valence edge of GaN where that layer comes nearest, in a gap of 3.21 eV": [0.0, 2.29], "place": "1.4 Å into the GaN from interface 1", "atoms_with_a_hole": [{"atom": "Ga160", "which": "2.1 Å from the defect's centre", "place": "0.9 Å into the GaN from interface 1", "bonds_angstrom": {"N139": 1.895, "N132": 1.895, "N176": 1.901}, "bond_angles_degrees": [113, 114, 115], "iao_charge": 0.82, "Ga 2p shift, eV": {"HSE06": 1.47, "r²SCAN": 1.37, "PBEsol": 1.27}, "parts_of_PBEsol's_shift_eV": {"initial_state": 1.46, "final_state": -0.19}, "change_eV": {"HSE06": 1.41, "r²SCAN": 1.31, "PBEsol": 1.21}, "parts_of_PBEsol's_change_eV": {"initial_state": 1.41, "final_state": -0.2}}, {"atom": "Ga153", "which": "2.1 Å from the defect's centre", "place": "0.9 Å into the GaN from interface 1", "bonds_angstrom": {"N142": 1.893, "N129": 1.895, "N169": 1.901}, "bond_angles_degrees": [114, 114, 115], "iao_charge": 0.82, "Ga 2p shift, eV": {"HSE06": 1.49, "r²SCAN": 1.38, "PBEsol": 1.27}, "parts_of_PBEsol's_shift_eV": {"initial_state": 1.47, "final_state": -0.2}, "change_eV": {"HSE06": 1.42, "r²SCAN": 1.32, "PBEsol": 1.21}, "parts_of_PBEsol's_change_eV": {"initial_state": 1.42, "final_state": -0.21}}, {"atom": "N137", "which": "3.2 Å from the defect's centre", "place": "1.6 Å into the GaN from interface 1", "bonds_angstrom": {"Ga145": 1.891, "Ga149": 1.952, "Ga121": 1.967, "Ga158": 1.987}, "iao_charge": -0.84, "N 1s shift, eV": {"HSE06": 0.95, "r²SCAN": 0.9, "PBEsol": 0.84}, "parts_of_PBEsol's_shift_eV": {"initial_state": 0.9, "final_state": -0.06}, "change_eV": {"HSE06": 0.89, "r²SCAN": 0.85, "PBEsol": 0.79}, "parts_of_PBEsol's_change_eV": {"initial_state": 0.86, "final_state": -0.07}}], "near_atoms_angstrom": {"H321": [0.0, 0.0, 0.0], "Ga160": [-0.02, 1.99, 0.52], "Ga153": [1.72, -1.02, 0.52], "Ga145": [-1.77, -1.03, 0.51], "Ga117": [-0.02, -0.02, -2.54], "N161": [-1.61, -0.93, 2.39], "N176": [-0.05, 1.84, 2.42], "N169": [1.57, -0.97, 2.42], "Ga181": [-0.02, -0.02, 3.05], "N139": [1.57, 2.73, -0.19], "N142": [3.15, -0.01, -0.2], "N132": [-1.61, 2.73, -0.2], "N129": [1.56, -2.77, -0.2], "N141": [-3.19, -0.01, -0.2], "N137": [-1.6, -2.77, -0.2], "N112": [-0.02, 1.84, -2.79], "N105": [1.59, -0.94, -2.79]}, "PBEsol's initial-state changes of the near atoms' lines, with no hole, eV": {"Ga160 2p": 1.41, "Ga153 2p": 1.42, "Ga145 2p": 1.43, "Ga117 2p": 1.47, "N161 1s": 0.86, "N176 1s": 0.87, "N169 1s": 0.88, "Ga181 2p": 0.71, "N139 1s": 0.84, "N142 1s": 0.86, "N132 1s": 0.85, "N129 1s": 0.85, "N141 1s": 0.86, "N137 1s": 0.86, "N112 1s": 0.89, "N105 1s": 0.89}}, {"charge": "0", "net_spin_moment_mu_B": 0, "Fermi levels at which our DFT code's HSE06 has it lowest of the charges that stayed at the defect, in eV over the valence edge of GaN where that layer comes nearest, in a gap of 3.21 eV": [2.3, 3.21], "place": "0.9 Å into the GaN from interface 1", "new_bonds_angstrom": {"Ga117–Ga145": 2.7, "Ga153–H321": 1.68, "Ga160–H321": 1.67}, "atoms_with_a_hole": [{"atom": "Ga160", "which": "bonded to the added H", "place": "0.9 Å into the GaN from interface 1", "bonds_angstrom": {"H321": 1.673, "N139": 1.916, "N176": 1.928, "N132": 1.931}, "iao_charge": 0.79, "Ga 2p shift, eV": {"HSE06": 0.39, "r²SCAN": 0.36, "PBEsol": 0.31}, "parts_of_PBEsol's_shift_eV": {"initial_state": 0.54, "final_state": -0.23}, "change_eV": {"HSE06": 0.33, "r²SCAN": 0.29, "PBEsol": 0.25}, "parts_of_PBEsol's_change_eV": {"initial_state": 0.49, "final_state": -0.24}}, {"atom": "Ga153", "which": "bonded to the added H", "place": "0.9 Å into the GaN from interface 1", "bonds_angstrom": {"H321": 1.682, "N142": 1.914, "N169": 1.929, "N129": 1.933}, "iao_charge": 0.79, "Ga 2p shift, eV": {"HSE06": 0.42, "r²SCAN": 0.38, "PBEsol": 0.33}, "parts_of_PBEsol's_shift_eV": {"initial_state": 0.55, "final_state": -0.22}, "change_eV": {"HSE06": 0.36, "r²SCAN": 0.32, "PBEsol": 0.27}, "parts_of_PBEsol's_change_eV": {"initial_state": 0.5, "final_state": -0.23}}, {"atom": "N137", "which": "4.2 Å from the defect's centre", "place": "1.6 Å into the GaN from interface 1", "bonds_angstrom": {"Ga158": 1.925, "Ga149": 1.935, "Ga121": 1.955, "Ga145": 1.969}, "iao_charge": -0.85, "N 1s shift, eV": {"HSE06": -0.19, "r²SCAN": -0.19, "PBEsol": -0.18}, "parts_of_PBEsol's_shift_eV": {"initial_state": -0.1, "final_state": -0.08}, "change_eV": {"HSE06": -0.24, "r²SCAN": -0.24, "PBEsol": -0.23}, "parts_of_PBEsol's_change_eV": {"initial_state": -0.14, "final_state": -0.09}}], "near_atoms_angstrom": {"H321": [0.0, 0.0, 0.0], "Ga160": [-0.73, 1.5, 0.04], "Ga153": [0.93, -1.4, 0.03], "N176": [-0.84, 1.42, 1.96], "N169": [0.82, -1.45, 1.96], "N139": [0.82, 2.33, -0.71], "N142": [2.43, -0.47, -0.71], "Ga181": [-0.8, -0.47, 2.49], "Ga145": [-2.33, -1.37, -0.32], "Ga151": [2.39, 1.37, -0.06], "Ga117": [-0.99, -0.59, -2.53], "N161": [-2.35, -1.37, 1.74], "N132": [-2.36, 2.24, -0.69], "N129": [0.76, -3.19, -0.69], "N167": [2.41, 1.38, 1.9], "Ga187": [0.8, 2.3, 2.54], "Ga190": [2.41, -0.47, 2.54], "N137": [-2.43, -3.28, -0.74]}, "PBEsol's initial-state changes of the near atoms' lines, with no hole, eV": {"Ga160 2p": 0.49, "Ga153 2p": 0.5, "N176 1s": 0.05, "N169 1s": 0.07, "N139 1s": 0.06, "N142 1s": 0.07, "Ga181 2p": 0.07, "Ga145 2p": 0.03, "Ga151 2p": 0.06, "Ga117 2p": 0.03, "N161 1s": 0.14, "N132 1s": 0.27, "N129 1s": 0.28, "N167 1s": 0.08, "Ga187 2p": 0.05, "Ga190 2p": 0.05}}], "agreement_of_the_functionals_on_the_changes": {"margin": 0.1, "all methods": {"on_each_atom's_sign": {"agree": 6, "disagree": 0}, "on_each_pair's_order": {"agree": 13, "disagree": 0, "too_close_to_tell": 2}}, "r²SCAN against HSE06": {"on_each_atom's_sign": {"agree": 6, "disagree": 0}, "on_each_pair's_order": {"agree": 13, "disagree": 0, "too_close_to_tell": 2}, "mean_difference": -0.0533, "mean_absolute_difference_as_percent_of_the_mean_size": 6.9, "mean_absolute_difference_in_changes_between_atoms_as_percent_of_their_mean_size": 5.6}, "PBEsol against HSE06": {"on_each_atom's_sign": {"agree": 6, "disagree": 0}, "on_each_pair's_order": {"agree": 13, "disagree": 0, "too_close_to_tell": 2}, "mean_difference": -0.112, "mean_absolute_difference_as_percent_of_the_mean_size": 14.8, "mean_absolute_difference_in_changes_between_atoms_as_percent_of_their_mean_size": 12.2}}, "median minutes for one hole on 32 CPUs, with each functional starting from the last one's orbitals": {"PBEsol": 11.2, "r²SCAN": 8.1, "HSE06": 121.7}, "run_times": ["single points of the ground state in VASP, in PBEsol, then r²SCAN, then HSE06, 3 runs (320 atoms): 9,010 to 15,314 s each on 32 vCPUs (AMD EPYC, Intel Xeon).", "single points with a core hole in VASP, in PBEsol, then r²SCAN, then HSE06, 13 runs (320 atoms): 5,582 to 12,921 s each on 32 vCPUs (AMD EPYC, Intel Xeon)."]}